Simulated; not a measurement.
{"formula": "Pd8SnGe2", "space_group": "Immm", "property": "optical response and colour of a metal", "method": {"name": "r²SCAN", "program": "dft", "known_error": "In our tests on 21 metals, its reflectance near 633 nm missed the measured one by 4 percentage points in the median, but by 19 to 28 in copper, TiN and AuAl₂, and in an earlier test by 38 in VN."}, "notes": ["The spectrum is that of independent particles, without local fields or spin–orbit coupling. The free electrons' damping isn't calculated, but taken as 0.1 eV. The transitions between bands are smeared by 0.1 eV, and their lifetimes, which would smooth peaks and dips, are left out.", "A reflectance is a flat surface's at normal incidence, and the colour is that of its mirror reflection in daylight. They and ε are means over polarisations. The film is free-standing and has that mean ε, and the sunlight is AM1.5G. The sphere is far smaller than the wavelength, and a value for a range is a mean over photon energy.", "The lowest plasmon is taken as the first energy at which ε₁ rises through zero with an ε₂ under 2, or under 5 if that zero is sharp."], "structure": {"cell": {"a": 3.959, "b": 7.104, "c": 12.209}, "sites": [["Pd", "4g", 0, 0.3036, 0], ["Pd", "4i", 0, 0, 0.1487], ["Pd", "8l", 0, 0.2205, 0.3343], ["Sn", "2b", 0, 0.5, 0.5], ["Ge", "4j", 0.5, 0, 0.3223]], "relaxed_in": "r²SCAN", "starting_structure": "a calculated one from the Alexandria database"}, "values": {"unscreened_plasma_energy_of_free_electrons_eV": 4.75, "least_unscreened_plasma_energy_over_polarisations_eV": 4.06, "polarisation_of_plasmon_and_onset": "along b", "lowest_plasmon_eV": null, "interband_onset_eV": null, "reflectance_percent": {"450 nm": 55, "550 nm": 61, "633 nm": 62, "650 nm": 62}, "permittivity_at_633_nm": {"ε1": -7.2, "ε2": 20}, "interband_ε2": {"0.5 eV": 49, "0.75 eV": 45, "1 eV": 42, "1.25 eV": 37, "1.5 eV": 26, "2 eV": 19, "3 eV": 9.1, "5 eV": 6.3}, "plasmonic_quality_−ε1/ε2_at_633_nm": 0.37, "colour_CIELAB": {"L*": 82, "a*": -1, "b*": 5, "C*": 5}, "sunlight_absorbed_by_an_opaque_piece_percent": 36, "daylight_through_a_10_nm_film_percent": 25, "width_of_hyperbolic_range_eV": 0.0, "absorption_of_a_small_sphere_in_water_um2_per_um3": {"400 to 700 nm": 20, "700 to 1350 nm": 4.4}, "mean_interband_ε2_from_800_to_2500_nm": 40}, "ground_state": {"method": "r²SCAN", "program": "dft", "energy_above_hull_meV_per_atom": 38, "magnetic_order": "none"}, "notes_on_the_results": {"notes": ["The free electrons' plasma energy is 4.75 eV (4.1 along a, 5.3 along b and 4.8 along c). The plasmon is given for light polarised along b, where the crystal conducts best. That polarisation's ε₁ first rises through zero at 4.16 eV, but with an ε₂ of 6.6 that is too damped to count as a plasmon. That polarisation has no plasmon up to 24 eV.", "For light polarised along b, the ε₂ of the transitions between bands is already over 1 at 0.3 eV, the lowest energy that is looked at, so no onset is given.", "The absorption of a small sphere of it in water has no strong, clear peak between 0.5 and 5 eV, but rises to 61 μm² per μm³ by 5 eV. The sphere's plasmon needs ε₁ near −3.5 and a small ε₂.", "From 5.61 eV to 7.15 eV, ε₁ is negative for one polarisation and positive for another, and that is the widest of several such stretches. But to count as hyperbolic it has to be larger in size than ε₂ in both, and no such range is 0.05 eV wide. Within that stretch it comes nearest at 6.68 eV, where ε is −0.13 + 4.7i along a, −0.59 + 4.8i along b and 0.35 + 5.0i along c."]}, "run_times": {"this_property": ["r²SCAN single point with independent-particle optics (11 atoms, 432 k-points, 188 bands, k·p interpolation between the k-points): 3.7 min on 4 vCPUs (Intel Xeon)."]}}